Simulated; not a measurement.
{"material": "YZnGa", "space_group": "P6_3/mmc (194)", "method": "Plane-wave PAW DFT in our DFT code, on a perfect, fully ordered crystal, which may really be disordered, or stable only at another pressure or temperature. The main method, r²SCAN, relaxed it at 0 K within its space group, and searched its primitive cell for a lower electronic or magnetic state. Its Fermi surface is in r²SCAN, PBEsol, LAK (the meta-GGA of Lebeda, Aschebrock and Kümmel), HSE06 and r²SCAN with spin–orbit coupling, all from that structure and any moments, with no further search. Spin–orbit coupling is left out unless it's named. The interpolated bands were cut into sheets at a row of energies, for a thermal mean at 295 K, and Chambers's formula was summed over the electrons' semiclassical orbits on them, without magnetic breakdown. Except in any section on phonons, the scattering isn't calculated. Every state is assumed to have either the same mean free path λ or the same relaxation time, whose size then cancels from the weak-field Hall coefficient. In r²SCAN, PBEsol, LAK, HSE06 and r²SCAN with spin–orbit coupling the sheets are the program's coarser ones, since the run with the usual ones failed. The Hall tensors for assumed scattering in r²SCAN, PBEsol, LAK, HSE06 and r²SCAN with spin–orbit coupling, at 295 K, and any bands' parts of them, come instead from further runs, in which our own code summed the weak-field limit of Chambers's formula over the sheets' triangles, with no orbits. Those sheets were cut at the usual accuracy, though in r²SCAN, PBEsol, LAK, HSE06 and r²SCAN with spin–orbit coupling without the program's optional refinement.", "definitions": "The Hall tensor R is that of E = (R B) × J, and is negative for electrons. Its mean is a third of its trace. The Hall density is 1/|eR|, from that mean, and counts the carriers only for a single round pocket. ρλ is the resistivity times an equal path, and its mean is that of the mean conductivity. The Hall mobility is the size of the mean R over the mean resistivity, so in an anisotropic metal it mixes directions. It's left out where the anisotropy is extreme, or puts it above the mobility for every choice of axes. The ballistic conductance is per area of the named plane. x lies along a, y in the plane of a and b, and z at right angles to both.", "tests": "Our tests, as shares of a Hall tensor's largest component (or of 0.5e-10 m³/C, if that is more), for assumed scattering: in the main method, finer meshes and sheets moved about 4,000 metals' tensors at 0 K by a median 0.3%, about one in 100 by over 10%, and the worst by 56%. Our own sum over the triangles stands in for the orbits where the usual sheets failed, where ρλ differs over tenfold between directions, or where the tensors at 0 and 295 K lie very far apart. In PBEsol, VASP with BoltzTraP2 repeated 131 cells of up to 8 atoms within a median 2.5% for equal paths and 5% for equal times, though a tenth were over about 20% off, and the worst 73%. The finer settings moved the mean transverse magnetoresistance at 100 T nm by a median 0.3% of itself and up to 20%, where it's over 0.001%. HSE06's k-mesh is twice as coarse as the others', and neither it nor the phonons' meshes were tested.", "lab_check": "Our Hall coefficients missed their lab check, which was fixed beforehand for equal paths. In 15 nonmagnetic compounds at room temperature, two of them silicides and none an aluminide, the main method's differed from the measured ones by a median 59%, with one sign wrong, and 5 of 14 elements' signs were wrong too. For equal times the compounds' differed by 57%, with no sign wrong. With the phonons' own scattering they differed by 39%, with no sign wrong, in the 14 that gave a value. Most of the measurements are of films or were read off figures, and three doubtful ones were left out. Other studies of three of our worst misses, which we looked for only afterwards, differ from those used by up to tenfold and lie nearer to ours, so these figures may overstate our errors up to twofold.", "doubts": ["Some of these results are doubtful; see the notes after them."], "with_the_phonons'_scattering": "Its phonons weren't calculated, so its stability is unchecked too.", "Hall_coefficient_at_295_K_for_assumed_scattering_1e-10_m3_C": {"r²SCAN": {"equal_mean_free_paths": {"field along a": 1.08, "field along c": -1.1, "mean": 0.354}, "equal_relaxation_times": {"field along a": 2.38, "field along c": 3.83, "mean": 2.87}}, "PBEsol": {"equal_mean_free_paths": {"field along a": 1.65, "field along c": -0.38, "mean": 0.97}, "equal_relaxation_times": {"field along a": 2.33, "field along c": 3.77, "mean": 2.81}}, "LAK": {"equal_mean_free_paths": {"field along a": 0.926, "field along c": -1.14, "mean": 0.238}, "equal_relaxation_times": {"field along a": 2.32, "field along c": 3.82, "mean": 2.82}}, "HSE06": {"equal_mean_free_paths": {"field along a": 1.1, "field along c": -1.0, "mean": 0.402}, "equal_relaxation_times": {"field along a": 1.34, "field along c": 3.29, "mean": 1.99}}, "r²SCAN with spin–orbit coupling": {"equal_mean_free_paths": {"field along a": 1.12, "field along c": -1.16, "mean": 0.357}, "equal_relaxation_times": {"field along a": 2.41, "field along c": 3.74, "mean": 2.85}}}, "its_mean_for_equal_paths": {"sign": "All 5 methods with a value have it positive, though they share that assumption.", "range_across_methods_1e-10_m3_C": 0.732, "as_percent_of_their_mean_size": 160.0}, "from_that_mean": {"r²SCAN": {"sign": "as of holes", "Hall_density_1e22_per_cm3": 17.6, "Hall_density_per_atom": 3.54, "Hall_mobility_for_each_nm_of_path_cm2_V_s": 0.176}, "PBEsol": {"sign": "as of holes", "Hall_density_1e22_per_cm3": 6.44, "Hall_density_per_atom": 1.29, "Hall_mobility_for_each_nm_of_path_cm2_V_s": 0.503}, "LAK": {"sign": "as of holes", "Hall_density_1e22_per_cm3": 26.2, "Hall_density_per_atom": 5.26, "Hall_mobility_for_each_nm_of_path_cm2_V_s": 0.117}, "HSE06": {"sign": "as of holes", "Hall_density_1e22_per_cm3": 15.5, "Hall_density_per_atom": 3.12, "Hall_mobility_for_each_nm_of_path_cm2_V_s": 0.189}, "r²SCAN with spin–orbit coupling": {"sign": "as of holes", "Hall_density_1e22_per_cm3": 17.5, "Hall_density_per_atom": 3.51, "Hall_mobility_for_each_nm_of_path_cm2_V_s": 0.177}}, "by_band_in_r²SCAN_for_equal_paths": {"about": "The bands near the Fermi level, upwards in energy, but for those with next to no part. Two that a screw axis sticks together on a face of the zone count as one.", "bands": [{"percent_of_the_conductivity": 4.7, "part_of_the_mean_Hall_coefficient_1e-10_m3_C": 0.925}, {"percent_of_the_conductivity": 43.0, "part_of_the_mean_Hall_coefficient_1e-10_m3_C": 4.7}, {"percent_of_the_conductivity": 52.3, "part_of_the_mean_Hall_coefficient_1e-10_m3_C": -5.27}]}, "magnetoresistance": {"about": "The rise of the resistivity in a field, in % and to no finer than 0.001, for equal paths. It depends only on the field times the path. A mean is over fields and currents along x, y and z. These values have no lab check.", "transverse_mean": {"r²SCAN": {"100 T nm": 1.9, "1000 T nm": 52.0}, "PBEsol": {"100 T nm": 2.1, "1000 T nm": 56.0}, "LAK": {"100 T nm": 1.9, "1000 T nm": 51.0}, "HSE06": {"100 T nm": 1.8, "1000 T nm": 52.0}, "r²SCAN with spin–orbit coupling": {"100 T nm": 2.4, "1000 T nm": 55.0}}, "longitudinal_mean": {"r²SCAN": {"100 T nm": 0.61, "1000 T nm": 11.0}, "PBEsol": {"100 T nm": 0.67, "1000 T nm": 12.0}, "LAK": {"100 T nm": 0.63, "1000 T nm": 11.0}, "HSE06": {"100 T nm": 0.56, "1000 T nm": 10.0}, "r²SCAN with spin–orbit coupling": {"100 T nm": 0.59, "1000 T nm": 10.0}}, "in_r²SCAN_at_100_T_nm": {"field along x": {"current along x": 0.68, "current along y": 1.6, "current along z": 2.5}, "field along y": {"current along x": 1.6, "current along y": 0.69, "current along z": 2.5}, "field along z": {"current along x": 1.6, "current along y": 1.6, "current along z": 0.47}}}, "Fermi_surface": {"r²SCAN": {"rho_lambda_1e-16_ohm_m2": {"along a": 17.7, "along c": 27.6, "mean": 20.1}, "mean_speed_1e5_m_s": 6.14, "ballistic_conductance_1e15_S_m2": {"(0001)": 0.255, "(10-10)": 0.381, "(11-20)": 0.393, "(10-11)": 0.387}}, "PBEsol": {"rho_lambda_1e-16_ohm_m2": {"along a": 16.8, "along c": 27.6, "mean": 19.3}, "mean_speed_1e5_m_s": 5.62, "ballistic_conductance_1e15_S_m2": {"(0001)": 0.262, "(10-10)": 0.402, "(11-20)": 0.416, "(10-11)": 0.403}}, "LAK": {"rho_lambda_1e-16_ohm_m2": {"along a": 17.9, "along c": 27.7, "mean": 20.3}, "mean_speed_1e5_m_s": 6.19, "ballistic_conductance_1e15_S_m2": {"(0001)": 0.254, "(10-10)": 0.377, "(11-20)": 0.389, "(10-11)": 0.383}}, "HSE06": {"rho_lambda_1e-16_ohm_m2": {"along a": 18.7, "along c": 29.6, "mean": 21.3}, "mean_speed_1e5_m_s": 6.94, "ballistic_conductance_1e15_S_m2": {"(0001)": 0.239, "(10-10)": 0.362, "(11-20)": 0.373, "(10-11)": 0.365}}, "r²SCAN with spin–orbit coupling": {"rho_lambda_1e-16_ohm_m2": {"along a": 17.7, "along c": 27.8, "mean": 20.1}, "mean_speed_1e5_m_s": 6.13, "ballistic_conductance_1e15_S_m2": {"(0001)": 0.253, "(10-10)": 0.382, "(11-20)": 0.393, "(10-11)": 0.387}}}, "at_0_K": {"Hall_coefficient_1e-10_m3_C": {"r²SCAN": {"equal_mean_free_paths": {"field along a": 1.13, "field along c": -1.1, "mean": 0.386}, "equal_relaxation_times": {"field along a": 2.38, "field along c": 3.92, "mean": 2.9}}}, "largest_change_of_a_component_with_finer_meshes_and_sheets_in_r²SCAN": {"equal_mean_free_paths": {"1e-10_m3_C": 0.009, "percent_of_the_largest_component": 0.8}, "equal_relaxation_times": {"1e-10_m3_C": 0.03, "percent_of_the_largest_component": 0.8}}}, "copper_calculated_likewise": {"Hall_coefficient_at_295_K_1e-10_m3_C": {"with_the_phonons'_scattering": {"r²SCAN": -0.399, "PBEsol": -0.389, "RPBE": -0.477}, "equal_mean_free_paths": {"r²SCAN": -0.357, "PBEsol": -0.358, "LAK": -0.35, "HSE06": -0.375}, "equal_relaxation_times": {"r²SCAN": -0.452, "PBEsol": -0.453, "LAK": -0.444, "HSE06": -0.472}}, "transverse_magnetoresistance_at_100_T_nm_percent": {"r²SCAN": 0.027, "PBEsol": 0.027, "LAK": 0.027, "HSE06": 0.028}}, "structure_in_r²SCAN": {"conventional_cell": {"lengths_A": [4.3489, 4.3489, 7.3589], "angles_deg": [90.0, 90.0, 120.0]}, "primitive_vectors_A": [[4.3489, 0.0, 0.0], [-2.1744, 3.7662, 0.0], [0.0, 0.0, 7.3589]], "fractional_sites": [["Y", 0.0, 0.0, 0.0], ["Y", 0.0, 0.0, 0.5], ["Zn", 0.3333, 0.6667, 0.25], ["Zn", 0.6667, 0.3333, 0.75], ["Ga", 0.3333, 0.6667, 0.75], ["Ga", 0.6667, 0.3333, 0.25]]}, "notes_on_the_results": {"doubts": ["For a field along at least one axis, the Hall coefficient's sign depends on the scattering.", "In r²SCAN its bands' parts of the mean Hall coefficient for equal paths nearly cancel, so unequal scattering could change even its sign."]}, "run_times": ["r²SCAN relaxation of the crystal, with a search for lower electronic states, in our DFT code (6 atoms): 70 s on 32 vCPUs (Intel Xeon).", "r²SCAN Fermi sheets at 295 K, with their orbits in a magnetic field, in our DFT code, in which at least one calculation stopped for want of memory: 64 s on 16 vCPUs (Intel Xeon).", "r²SCAN Fermi sheets at 295 K, with their orbits in a magnetic field, in our DFT code (6 atoms): 70 s on 16 vCPUs (Intel Xeon).", "r²SCAN Fermi sheets at 0 K, with their orbits in a magnetic field, in our DFT code, 2 runs (6 atoms): 56 to 75 s each on 16 vCPUs (Intel Xeon).", "PBEsol Fermi sheets at 295 K, with their orbits in a magnetic field, in our DFT code, in which at least one calculation stopped for want of memory: 21 s on 16 vCPUs (Intel Xeon).", "PBEsol Fermi sheets at 295 K, with their orbits in a magnetic field, in our DFT code (6 atoms): 37 s on 16 vCPUs (Intel Xeon).", "LAK Fermi sheets at 295 K, with their orbits in a magnetic field, in our DFT code, in which at least one calculation stopped for want of memory: 83 s on 16 vCPUs (Intel Xeon).", "LAK Fermi sheets at 295 K, with their orbits in a magnetic field, in our DFT code (6 atoms): 25 s on 16 vCPUs (Intel Xeon).", "HSE06 Fermi sheets at 295 K, with their orbits in a magnetic field, in our DFT code, in which at least one calculation stopped for want of memory: 47 s on 16 vCPUs (AMD EPYC).", "HSE06 Fermi sheets at 295 K, with their orbits in a magnetic field, in our DFT code (6 atoms): 73 s on 16 vCPUs (Intel Xeon).", "r²SCAN with spin–orbit coupling Fermi sheets at 295 K, with their orbits in a magnetic field, in our DFT code, in which at least one calculation stopped for want of memory: 107 s on 16 vCPUs (Intel Xeon).", "r²SCAN with spin–orbit coupling Fermi sheets at 295 K, with their orbits in a magnetic field, in our DFT code (6 atoms): 48 s on 16 vCPUs (Intel Xeon).", "r²SCAN Fermi sheets at 295 K, for the sum over their triangles, in our DFT code (6 atoms): 25 s on 16 vCPUs (AMD EPYC).", "PBEsol Fermi sheets at 295 K, for the sum over their triangles, in our DFT code (6 atoms): 14 s on 16 vCPUs (AMD EPYC).", "LAK Fermi sheets at 295 K, for the sum over their triangles, in our DFT code (6 atoms): 27 s on 16 vCPUs (Intel Xeon).", "HSE06 Fermi sheets at 295 K, for the sum over their triangles, in our DFT code (6 atoms): 25 s on 16 vCPUs (AMD EPYC).", "r²SCAN with spin–orbit coupling Fermi sheets at 295 K, for the sum over their triangles, in our DFT code (6 atoms): 42 s on 16 vCPUs (AMD EPYC)."]}